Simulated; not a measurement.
{"formula": "La2MgGa6", "space_group": "P-3m1", "property": "electric field gradients and quadrupole couplings", "method": {"name": "r²SCAN", "program": "dft", "known_error": "In our tests on 74 crystals, 83 quadrupole couplings of various elements lay typically 10% from the measured ones, and within 25% four times in five, though small ones can be far off."}, "notes": ["The gradients are for atoms at rest. Vzz is the tensor's principal value of largest size. A coupling is the size of eQVzz/h, for the isotope's tabulated quadrupole moment Q (Stone, IAEA, INDC(NDS)-0833, 2021)."], "caution": "Some of these results are doubtful; see the notes after them.", "structure": {"cell": {"a": 6.115, "c": 5.886}, "sites": [["La", "2d", "1/3", "2/3", 0.1532], ["Mg", "1a", 0, 0, 0], ["Ga", "6i", 0.1823, 0.8177, 0.6558]], "relaxed_in": "r²SCAN", "starting_structure": "a calculated one from the Alexandria database"}, "values": {"sites": {"La": {"Vzz_1e21_V_per_m2": -0.01}, "Mg": {"Vzz_1e21_V_per_m2": -0.17, "asymmetry": 0.0, "isotope": "25Mg", "quadrupole_coupling_size_MHz": 0.796, "highest_NQR_line_MHz": 0.239}, "Ga": {"Vzz_1e21_V_per_m2": -5.73, "asymmetry": 0.88, "Vzz_axis": "along c", "isotope": "69Ga", "quadrupole_coupling_size_MHz": 23.7, "highest_NQR_line_MHz": 13.3}}}, "ground_state": {"method": "r²SCAN", "program": "dft", "energy_above_hull_meV_per_atom": 41, "magnetic_order": "none"}, "notes_on_the_results": {"notes": ["By Löwdin's projections, Ga's p orbital along the axis of Vzz holds 0.86 electrons, and the two across it 0.67 each on average. These counts move charge from anions to cations, so they compare only between sites with like neighbours, and to about 0.03 electron. In our tests an imbalance of under 0.2 electron followed the gradient poorly.", "At La and Mg, a coarser mesh of k-points may change the gradient by up to a quarter, or by 0.04 × 10²¹ V/m² where it is small.", "At La the asymmetry comes out as 0.00, and 139La's coupling and highest NQR line as 0.028 and 0.006 MHz. Only Vzz is given as a value, and it shows only that the gradient is near zero, since in a metal so small a one may be mostly the k-mesh's noise.", "Where the asymmetry is near 1, Vzz's sign and axis say little."]}, "run_times": {"this_property": ["r²SCAN single point with electric field gradients, 2 runs (9 atoms): 10 s (1,188 k-points) and 22 s (2,688 k-points) on 16 vCPUs (AMD EPYC).", "r²SCAN single point (9 atoms, 576 k-points): 30 s on 4 vCPUs (AMD EPYC).", "Together these used 11 vCPU-minutes."]}}